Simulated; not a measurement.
{"material": "amorphous La₅₀Pb₅₀ oxide", "nominal_atomic_percent": {"La": 22.22, "O": 55.56, "Pb": 22.22}, "how_its_cells_were_made": "The learned potential PET-MAD-S 1.6 cooled 6 melts of about 99 atoms (starting temperature 3800 to 4500 K) at 83 to 99 K/ps, with its pressure corrected to DFT's, to 45% of their starting temperature, and then to 300 K in a few ps. VASP, in r²SCAN+rVV10 without spin, then relaxed each glass's atoms and volume at 0 K. Springs kept the hot anions from pairing. So fast a quench leaves more disorder than a real glass has, and the composition may really crystallise or unmix.", "cell": "Number 4 of 6. One cell's values scatter about the glass's.", "atoms_in_the_cell": {"La": 22, "O": 55, "Pb": 22}, "structure": {"method": "A learned potential's quench, last relaxed in r²SCAN+rVV10 by our DFT code.", "cubic_cell_side_angstrom": 12.423, "positions_angstrom": {"La": [[2.91, 7.41, 2.43], [0.48, 4.86, 2.12], [1.7, 6.03, 11.41], [3.84, 11.1, 3.19], [0.2, 10.32, 3.28], [2.0, 10.02, 12.34], [11.16, 11.9, 12.42], [9.67, 2.51, 9.16], [9.98, 5.43, 6.88], [6.03, 9.88, 5.81], [10.62, 6.08, 10.22], [4.42, 3.74, 1.51], [3.8, 0.58, 6.82], [3.81, 6.5, 8.24], [8.63, 10.46, 2.44], [0.94, 4.02, 7.87], [4.05, 3.27, 10.33], [9.7, 9.48, 6.45], [6.5, 2.95, 7.57], [11.3, 8.0, 0.73], [7.19, 7.52, 8.42], [11.79, 11.9, 8.72]], "O": [[4.82, 1.49, 2.5], [7.1, 9.06, 1.23], [10.46, 9.14, 2.89], [5.93, 5.28, 7.94], [3.73, 1.89, 12.11], [1.46, 12.12, 7.38], [6.11, 3.6, 12.42], [1.75, 3.74, 10.1], [4.91, 6.16, 1.93], [1.42, 6.41, 8.87], [12.24, 5.26, 6.08], [7.07, 2.88, 9.86], [11.84, 10.5, 5.86], [0.42, 8.0, 4.06], [2.93, 11.96, 1.16], [11.25, 1.46, 7.51], [8.14, 6.96, 6.31], [9.31, 6.88, 12.11], [2.38, 4.44, 0.76], [8.87, 3.29, 6.79], [5.2, 11.96, 4.95], [3.68, 11.35, 10.95], [3.06, 4.84, 6.83], [5.31, 7.7, 6.67], [12.23, 0.15, 2.4], [7.57, 9.67, 7.6], [10.73, 7.51, 8.06], [2.06, 5.56, 3.78], [4.51, 2.02, 8.47], [4.76, 11.01, 7.64], [12.27, 7.79, 10.9], [11.18, 4.31, 8.74], [2.06, 11.59, 4.61], [8.04, 0.9, 7.86], [2.0, 2.29, 6.23], [0.8, 1.06, 12.23], [10.91, 6.14, 2.38], [9.46, 0.09, 1.67], [12.38, 10.11, 0.91], [11.76, 5.19, 12.19], [9.87, 10.88, 8.24], [5.19, 8.23, 9.58], [3.11, 7.95, 12.25], [0.99, 6.93, 1.2], [4.97, 9.0, 3.58], [9.69, 9.96, 0.17], [11.41, 2.98, 1.32], [0.6, 11.21, 10.64], [8.68, 5.71, 8.95], [8.16, 10.16, 4.75], [9.16, 3.82, 11.27], [2.28, 9.61, 2.36], [10.51, 0.68, 10.36], [4.0, 5.66, 10.51], [5.21, 2.31, 5.68]], "Pb": [[6.3, 1.26, 4.07], [7.89, 11.43, 9.04], [3.73, 9.91, 9.17], [9.42, 1.2, 6.15], [6.24, 5.96, 5.72], [7.63, 2.11, 11.93], [0.44, 0.84, 5.62], [6.48, 7.54, 2.76], [1.43, 6.68, 5.6], [0.25, 8.32, 8.81], [3.3, 3.65, 5.0], [9.64, 4.77, 0.98], [10.58, 1.56, 2.83], [5.09, 7.26, 11.72], [1.68, 1.33, 1.75], [7.27, 5.0, 10.64], [10.75, 7.34, 4.14], [1.57, 10.16, 6.32], [2.09, 0.52, 10.45], [12.11, 2.94, 11.46], [4.84, 0.15, 0.21], [8.12, 8.79, 11.72]]}}, "density": {"method": "The volume that VASP's r²SCAN+rVV10 gave after the learned potential's quench.", "known_error": "It was 4% from the measured density (root mean square) in 45 oxide glasses and dense films.", "g_per_cm3": 7.36}, "thermal_conductivity": {"method": "Calculated by the harmonic theory of Allen and Feldman, in r²SCAN+rVV10 without spin, by our plane-wave PAW DFT code. That relaxed the cell's atoms again at its volume, to 0.003 eV/Å, and found its force constants by perturbation theory, at 500 eV and Γ. They were interpolated to 4×4×4 wavevectors, with the long-ranged forces of the Born charges. A mode's diffusivity sums its couplings to the others by the heat flux, and we gave that sum's delta function a Gaussian's standard deviation of 0.68 meV, which is four spacings of the lower half of the modes. The modes have Bose–Einstein statistics, and the structure is frozen at every temperature. Anharmonicity, the long free paths of sound waves, any electrons' heat and a film's interfaces are left out.", "known_error": "It usually reads low, and it failed its check on films. For about 55 bulk oxide glasses at room temperature, it gave a median 0.8 of the measured value, and 0.65 to 1.1 for eight in ten. About a quarter of those were measured as diffusivities, which we multiplied by our own heat capacities. For 19 oxide and nitride films the median was 0.8 too, but that range was 0.5 to 1.6, and it predicted the changes between one laboratory's films no better than assuming none. In–Zn and In–Ga–Zn oxides read 0.45 to 0.75, and no oxide of Hf or Zr could be checked. Other temperatures are nearly unchecked, and the cold values can be much lower still, as Si₃N₄'s was at 100 K.", "at_300_k_w_per_m_k": 0.485, "along_x_y_and_z_at_300_k_w_per_m_k": [0.481, 0.529, 0.445], "by_temperature_w_per_m_k": {"100 K": 0.282, "150 K": 0.367, "200 K": 0.424, "250 K": 0.461, "300 K": 0.485, "400 K": 0.513, "500 K": 0.528, "600 K": 0.536}}, "dielectric_response": {"method": "Perturbation theory in r²SCAN+rVV10 by our DFT code, on a shifted 2×2×2 mesh, with the ions' part from the harmonic modes at Γ. One soft mode can dominate that part in a cell.", "known_error": "These weren't themselves checked against measurements. In 356 oxide cells both constants were a median 2% above those of a method in VASP, whose static constant erred by about 25% against measured oxides. That one was 1.6 to 1.8 times too high for five of nine films with much La or Zr, and only 0.4 to 0.6 of the four highest measured constants, those of Nb₂O₅, SrTa₂O₆, LaLuO₃ and a bismuth borate.", "electronic_dielectric_constant": 4.95, "static_dielectric_constant": 23.1, "mean_born_charges_e": {"La": 4.16, "O": -2.71, "Pb": 2.62}}, "run_times": ["r²SCAN+rVV10 relaxation, perturbation theory with a field and Allen–Feldman sums in our DFT code (99 atoms): 901 s on 16 vCPUs (AMD EPYC)."]}